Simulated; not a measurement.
{"formula": "BaSn(PO4)2", "space_group": "P-3", "property": "dielectric response", "method": {"name": "r²SCAN perturbation theory, at 0 K", "program": "dft", "known_error": "In our tests against measurements, in r²SCAN, electronic permittivities of main-group and closed-shell compounds were typically 4% too high (65 crystals), and static ones under 20 were 4% off (85, mostly measured at room temperature)."}, "notes": ["The indices and the reflectance, at normal incidence, hold well below the gap and above the vibrations, and the polarisability is by Clausius and Mossotti's relation. A single permittivity is a mean over directions, and the single index and the reflectance follow from the mean electronic permittivity. The principal indices are listed lowest first, and the birefringence is their spread.", "Tensors have x along a and y in the plane of a and b, and a Born tensor is that of the atom at its site's listed position, with a row for each direction of the field. An element's sites are numbered in the structure's order.", "The listed frequencies are harmonic, at Γ and transverse, with each degenerate set given once. Stability away from Γ wasn't calculated.", "The values leave out spin–orbit coupling.", "The remaining notes are on the crystal's structure and ground state.", "The gap in r²SCAN is typically 20 to 30% too narrow, by our tests."], "structure": {"cell": {"a": 4.916, "c": 7.842}, "sites": [["Ba", "1a", 0, 0, 0], ["Sn", "1b", 0, 0, 0.5], ["P", "2d", "1/3", "2/3", 0.2745], ["O", "2d", "1/3", "2/3", 0.0816], ["O", "6g", 0.0606, 0.3497, 0.3386]], "relaxed_in": "r²SCAN", "starting_structure": "a calculated one from the Alexandria database"}, "values": {"static_permittivity": 9.83, "electronic_permittivity": 2.86, "ionic_permittivity": 6.97, "refractive_index": 1.69, "principal_refractive_indices": [1.685, 1.685, 1.706], "birefringence": 0.02, "reflectance_below_the_gap": 0.066, "electronic_polarisability_Å3_per_formula_unit": 15.0, "static_permittivity_tensor": [[10.0, 0, 0], [0, 10.0, 0], [0, 0, 9.47]], "electronic_permittivity_tensor": [[2.84, 0, 0], [0, 2.84, 0], [0, 0, 2.91]], "born_charges_e": [{"site": "Ba", "mean": 2.72, "tensor": [[2.69, 0.04, 0], [-0.04, 2.69, 0], [0, 0, 2.79]]}, {"site": "Sn", "mean": 4.26, "tensor": [[4.32, 0.49, 0], [-0.49, 4.32, 0], [0, 0, 4.14]]}, {"site": "P", "mean": 3.57, "tensor": [[3.67, -0.58, 0], [0.58, 3.67, 0], [0, 0, 3.36]]}, {"site": "O1", "mean": -1.71, "tensor": [[-1.47, 0.06, 0], [-0.06, -1.47, 0], [0, 0, -2.18]]}, {"site": "O2", "mean": -1.79, "tensor": [[-1.17, -0.14, 0.07], [-0.31, -2.63, 0.64], [0.11, 0.63, -1.55]]}], "infrared_active_frequencies_cm-1": [75, 103, 136, 224, 259, 397, 414, 515, 615, 1009, 1016, 1095], "permittivity_that_each_adds": [2.2, 1.64, 0.62, 0.18, 1.31, 0.1, 0.08, 0.11, 0.14, 0.03, 0.41, 0.13], "other_optical_frequencies_cm-1": [115, 206, 241, 351, 431, 537, 610, 984, 1017, 1177], "highest_polar_longitudinal_frequency_cm-1": 1179}, "ground_state": {"method": "r²SCAN", "program": "dft", "energy_above_hull_meV_per_atom": 0, "magnetic_order": "none"}, "notes_on_the_results": {"notes": ["Of the 6.97 that the ions add to the mean permittivity, 2.20 comes from the vibration at 75 cm⁻¹ (kinetic energy 65% Ba, 15% O and 15% Sn), 1.64 from that at 103 cm⁻¹ (65% Ba and 23% O) and 1.31 from that at 259 cm⁻¹ (51% O and 42% Sn). The polar vibrations' mean frequency, weighted by what each adds and taken over inverse squares, is 107 cm⁻¹.", "The lowest optical vibration's kinetic energy is 65% Ba, 15% O and 15% Sn, and the highest one's 57% O and 43% P.", "The structure's symmetry forbids piezoelectricity."]}, "run_times": {"this_property": ["r²SCAN DFPT Γ-point phonons, permittivity and Born charges with their ground state (12 atoms, 75 k-points, further k-points of its own for the field's response): 32 s on 16 vCPUs (Intel Xeon)."]}}